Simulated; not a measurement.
{"material": "amorphous SiO₂/largely crystalline HfO₂ with an oxide layer of La", "family": "dipole layers between amorphous silica and largely crystalline hafnia", "design": {"dopant": "La", "codopant": null, "share": 50}, "added_cations_1e14_per_cm2": {"La": 7.26}, "method": "Learned potentials made this structure. NEP89 quenched the two films, and PET-MAD relaxed them, and then, with every mass set to 25 u, melted the middle of the stack at 5000 K, held it at 3200 K for 4.5 ps, cooled it to 1400 K in 9 ps and then to 100 K, and relaxed it. r²SCAN at 500 eV (PAW, Γ point, dipole correction) then relaxed it for up to 12 steps, towards 0.12 eV/Å. Atoms tagged 0 stayed where the potentials put them, and those tagged 2 moved as one body. The undoped stacks' and crystalline oxides' values were calculated beforehand in the DFT code, with the same PAW files. A threshold shift is the vacuum step of a blank, which is the same stack with a layer of HfO₂, less this stack's.", "check_against_measurements": "This method missed its check: for six elements, differences between mean shifts were 0.32 V off, where 0.25 was allowed and predicting no change gives 0.44. That supports a large change's direction, and not its size. The other quantities are unchecked.", "limits": "There is no silicon channel, gate metal or fixed charge, and the layer was put at the interface by hand. The potentials have no explicit long-range electrostatics. PET-MAD's energies favour large dipoles more than r²SCAN's do, so it probably exaggerates differences between layers. The slab's free faces can set its gap. The melt's height is fixed by an assumed volume for each oxide, which the added thickness mostly repeats.", "note": "This is one small glass. Its step scatters from glass to glass by 0.6 to 1.2 V, depending on the layer, so only the mean of many is a prediction. A state's shares are as the DFT code divides it among the atoms, and another division would give other shares.", "zero_of_the_shifts": "The blank only adds HfO₂ to HfO₂, which should shift nothing, yet its vacuum step lies 0.26 ± 0.05 V from that of the stack with no layer, for an unknown cause. So the zero of these shifts is unsure by about that much, and those from the blank were mostly more negative than the measured ones.", "threshold_shift_of_all_cells_V": {"mean": -0.573, "standard_error": 0.06, "cells": 127, "mean_from_the_stack_with_no_layer": -0.309}, "r2SCAN": {"vacuum_step_hafnia_less_silica_eV": -1.979, "slab_gap_eV": 3.515, "highest_filled_state_shares": {"Si": 0.01, "O": 0.92, "Hf": 0.02, "La": 0.05}, "lowest_empty_state_shares": {"Si": 0.0, "O": 0.4, "Hf": 0.6, "La": 0.0}, "threshold_shift_V": 0.506, "largest_force_left_eV_per_angstrom": 0.11, "dopants": {"La": {"effective_coordination_number": 4.98, "oxygen_bond_angstrom": 2.406, "share_of_its_oxygens_on_Si": 0.5, "share_of_its_oxygens_on_Hf": 0.47}}, "Si_O_Si_bridges": 41, "oxygens_on_one_Si": 14, "O_O_bonds": 0}, "structure_from_the_learned_potentials": {"cell_angstrom": [10.5, 10.5, 30.0], "elements": "Si Si O O O O O Si O O Si O O O Si O O O Si O O Si Si O O O O Si O O O O Si O Si O Si O Si O O O O O Si O Si Si Si O O Si Si O O O O O O Si O O O O O Si O Si Si O Si O O O O Hf O Hf Hf Hf O O O O O O Hf Hf Hf O O O Hf Hf Hf O O O O O Hf O O O O Hf Hf O O Hf O Hf O O O Hf Hf O O O Hf Hf O O Hf O Hf Hf O Hf O Hf O O O O O O O O O O O O La O La O O La O La La O O La La O O La O O O O", "tags": "00011101010000001100100100011011000111101101111110000000010110110001011022212212211211211212211211212222111122221212121212111122212211111111222211111111111111111111", "positions_angstrom": [[7.484, 8.54, 6.408], [7.099, 0.85, 6.397], [1.597, 6.34, 6.066], [5.489, 0.025, 11.921], [4.542, 6.604, 11.144], [8.237, 10.396, 11.834], [4.735, 9.194, 9.075], [1.87, 9.341, 11.802], [6.748, 2.186, 5.53], [9.962, 1.9, 11.447], [2.865, 2.581, 6.533], [6.34, 3.605, 7.641], [8.898, 7.745, 6.455], [1.711, 3.65, 6.096], [1.023, 4.974, 6.708], [5.766, 0.5, 7.296], [3.411, 3.915, 14.375], [4.397, 9.154, 15.032], [5.43, 6.338, 6.172], [4.28, 2.982, 5.893], [7.02, 2.203, 11.718], [6.027, 9.98, 8.547], [9.657, 0.68, 8.227], [9.963, 0.067, 16.932], [5.428, 6.012, 7.787], [2.886, 7.628, 8.023], [1.308, 4.886, 8.31], [4.802, 3.486, 13.664], [1.242, 6.296, 10.764], [9.919, 5.189, 6.516], [6.732, 0.314, 9.726], [0.715, 6.812, 14.94], [6.574, 5.019, 8.424], [10.076, 2.051, 9.021], [5.82, 3.424, 6.1], [1.69, 2.822, 10.458], [6.891, 0.702, 11.29], [4.189, 2.031, 13.048], [3.352, 10.082, 15.879], [6.456, 7.503, 5.742], [4.011, 1.64, 10.388], [10.069, 4.446, 10.14], [7.07, 8.876, 7.956], [1.867, 8.252, 12.932], [4.968, 5.096, 10.893], [6.352, 4.914, 10.011], [10.026, 1.563, 16.326], [4.153, 0.981, 11.851], [9.656, 0.267, 11.129], [3.097, 2.569, 8.133], [2.08, 8.963, 5.937], [1.762, 10.338, 6.767], [2.645, 7.499, 6.418], [8.332, 1.097, 7.417], [2.472, 10.2, 8.211], [7.482, 9.965, 5.596], [10.321, 6.966, 8.466], [2.46, 8.866, 10.388], [4.007, 6.961, 5.729], [0.514, 5.746, 9.489], [2.832, 0.117, 12.223], [2.395, 1.121, 6.012], [9.578, 10.253, 9.573], [3.826, 4.261, 10.062], [0.201, 0.15, 7.096], [9.241, 6.435, 7.345], [7.943, 5.784, 8.036], [0.077, 2.912, 10.251], [3.154, 8.936, 8.945], [0.342, 9.959, 11.868], [3.146, 2.86, 9.71], [5.884, 4.93, 5.444], [5.599, 4.147, 22.539], [5.601, 7.647, 22.533], [8.127, 0.653, 22.734], [0.12, 7.82, 20.452], [8.124, 7.652, 22.73], [4.343, 0.647, 24.117], [5.883, 0.663, 20.354], [9.592, 4.149, 24.129], [2.873, 7.644, 22.724], [7.164, 0.798, 18.798], [1.678, 9.341, 20.921], [0.352, 0.66, 22.535], [3.747, 1.018, 16.492], [1.195, 5.875, 20.805], [4.344, 4.145, 24.122], [8.079, 2.618, 18.874], [2.779, 9.159, 19.08], [5.632, 2.399, 24.496], [6.565, 4.03, 18.718], [0.348, 4.147, 22.546], [9.593, 7.65, 24.118], [7.678, 5.86, 18.857], [0.247, 3.978, 20.378], [3.193, 2.393, 24.551], [6.587, 7.619, 18.698], [2.812, 5.964, 17.019], [0.384, 9.402, 24.48], [4.555, 2.1, 19.869], [1.761, 9.398, 23.012], [0.35, 7.646, 22.535], [2.877, 0.65, 22.726], [3.194, 9.395, 24.538], [9.026, 7.132, 19.637], [0.566, 0.652, 20.4], [5.413, 3.929, 20.381], [9.772, 2.07, 19.84], [8.443, 5.905, 24.55], [9.596, 0.651, 24.12], [5.603, 0.657, 22.537], [1.757, 2.397, 23.025], [8.595, 5.109, 14.596], [5.632, 9.398, 24.484], [3.776, 4.558, 19.506], [7.009, 5.9, 23.022], [4.019, 7.184, 15.951], [8.124, 4.15, 22.742], [1.556, 2.459, 20.911], [3.194, 5.9, 24.548], [2.437, 5.915, 18.942], [7.011, 9.402, 23.021], [8.541, 5.821, 17.136], [0.609, 4.014, 13.902], [5.581, 7.831, 20.362], [6.925, 2.448, 20.893], [4.341, 7.644, 24.112], [1.756, 5.894, 23.024], [8.445, 9.4, 24.548], [7.566, 6.662, 15.327], [0.383, 5.902, 24.496], [7.008, 2.401, 23.027], [1.937, 10.28, 15.1], [1.9, 0.49, 18.9], [4.569, 9.716, 19.793], [3.153, 8.922, 17.102], [3.728, 7.342, 19.709], [6.4, 5.882, 20.761], [6.83, 9.374, 20.938], [8.905, 4.413, 19.737], [8.445, 2.4, 24.556], [5.632, 5.898, 24.489], [0.384, 2.397, 24.499], [2.873, 4.146, 22.74], [0.045, 8.935, 14.752], [6.166, 3.243, 14.438], [5.12, 8.092, 12.802], [9.787, 9.649, 19.998], [8.924, 2.564, 17.063], [1.814, 2.132, 14.189], [5.81, 6.555, 16.265], [2.911, 2.458, 18.091], [1.928, 5.847, 13.012], [8.604, 8.284, 15.934], [6.998, 7.461, 13.625], [0.028, 4.959, 16.038], [8.278, 3.118, 13.541], [9.752, 1.495, 14.71], [3.829, 6.654, 14.124], [8.391, 9.24, 18.098], [0.966, 2.388, 16.461], [1.144, 4.31, 18.629], [5.137, 4.393, 12.343], [1.276, 7.716, 18.82]]}, "structure_after_r2SCAN": {"cell_angstrom": [10.5, 10.5, 30.0], "elements": "Si Si O O O O O Si O O Si O O O Si O O O Si O O Si Si O O O O Si O O O O Si O Si O Si O Si O O O O O Si O Si Si Si O O Si Si O O O O O O Si O O O O O Si O Si Si O Si O O O O Hf O Hf Hf Hf O O O O O O Hf Hf Hf O O O Hf Hf Hf O O O O O Hf O O O O Hf Hf O O Hf O Hf O O O Hf Hf O O O Hf Hf O O Hf O Hf Hf O Hf O Hf O O O O O O O O O O O O La O La O O La O La La O O La La O O La O O O O", "tags": "00011101010000001100100100011011000111101101111110000000010110110001011022212212211211211212211211212222111122221212121212111122212211111111222211111111111111111111", "positions_angstrom": [[7.484, 8.54, 6.408], [7.099, 0.85, 6.397], [1.597, 6.34, 6.066], [5.494, 0.021, 11.902], [4.542, 6.598, 11.085], [8.233, 10.414, 11.824], [4.735, 9.194, 9.075], [1.87, 9.342, 11.789], [6.748, 2.186, 5.53], [9.97, 1.896, 11.445], [2.865, 2.581, 6.533], [6.34, 3.605, 7.641], [8.898, 7.745, 6.455], [1.711, 3.65, 6.096], [1.023, 4.974, 6.708], [5.766, 0.5, 7.296], [3.377, 3.889, 14.351], [4.464, 9.128, 14.946], [5.43, 6.338, 6.172], [4.28, 2.982, 5.893], [7.001, 2.214, 11.685], [6.027, 9.98, 8.547], [9.657, 0.68, 8.227], [10.005, 0.041, 16.898], [5.428, 6.012, 7.787], [2.886, 7.628, 8.023], [1.308, 4.886, 8.31], [4.778, 3.48, 13.648], [1.245, 6.308, 10.74], [9.919, 5.189, 6.516], [6.744, 0.311, 9.715], [0.709, 6.782, 14.884], [6.574, 5.019, 8.424], [10.076, 2.051, 9.021], [5.82, 3.424, 6.1], [1.695, 2.805, 10.461], [6.889, 0.712, 11.271], [4.19, 2.032, 13.005], [3.419, 10.06, 15.79], [6.456, 7.503, 5.742], [4.014, 1.617, 10.359], [10.078, 4.443, 10.13], [7.07, 8.876, 7.956], [1.872, 8.254, 12.916], [4.964, 5.084, 10.878], [6.352, 4.899, 10.009], [10.083, 1.514, 16.247], [4.159, 0.972, 11.823], [9.654, 0.271, 11.121], [3.097, 2.569, 8.133], [2.08, 8.963, 5.937], [1.762, 10.338, 6.767], [2.645, 7.499, 6.418], [8.332, 1.097, 7.417], [2.472, 10.2, 8.211], [7.482, 9.965, 5.596], [10.321, 6.966, 8.466], [2.458, 8.858, 10.383], [4.007, 6.961, 5.729], [0.511, 5.748, 9.478], [2.832, 0.12, 12.198], [2.395, 1.121, 6.012], [9.577, 10.249, 9.57], [3.82, 4.246, 10.062], [0.201, 0.15, 7.096], [9.241, 6.435, 7.345], [7.943, 5.784, 8.036], [0.08, 2.91, 10.248], [3.154, 8.936, 8.945], [0.344, 9.962, 11.854], [3.149, 2.846, 9.704], [5.884, 4.93, 5.444], [5.623, 4.097, 22.42], [5.626, 7.598, 22.413], [8.151, 0.604, 22.614], [0.161, 7.776, 20.33], [8.148, 7.602, 22.611], [4.367, 0.597, 23.997], [5.923, 0.615, 20.229], [9.616, 4.1, 24.009], [2.897, 7.594, 22.604], [7.198, 0.759, 18.672], [1.724, 9.301, 20.806], [0.376, 0.61, 22.415], [3.867, 0.966, 16.428], [1.246, 5.822, 20.7], [4.368, 4.095, 24.002], [8.121, 2.572, 18.748], [2.819, 9.124, 18.97], [5.657, 2.349, 24.377], [6.607, 3.98, 18.599], [0.372, 4.097, 22.426], [9.617, 7.6, 23.998], [7.721, 5.812, 18.75], [0.287, 3.93, 20.256], [3.217, 2.343, 24.431], [6.615, 7.562, 18.596], [2.861, 5.939, 16.923], [0.408, 9.352, 24.36], [4.598, 2.059, 19.766], [1.785, 9.348, 22.892], [0.375, 7.596, 22.415], [2.901, 0.6, 22.606], [3.218, 9.345, 24.418], [9.069, 7.081, 19.533], [0.609, 0.61, 20.266], [5.456, 3.881, 20.26], [9.812, 2.027, 19.713], [8.467, 5.855, 24.43], [9.62, 0.601, 24.0], [5.628, 0.607, 22.418], [1.781, 2.347, 22.905], [8.599, 5.053, 14.527], [5.656, 9.348, 24.364], [3.837, 4.522, 19.372], [7.033, 5.85, 22.902], [4.074, 7.159, 15.864], [8.148, 4.101, 22.623], [1.585, 2.414, 20.802], [3.218, 5.85, 24.428], [2.486, 5.876, 18.833], [7.035, 9.352, 22.901], [8.587, 5.803, 17.042], [0.593, 3.989, 13.806], [5.61, 7.787, 20.248], [6.968, 2.397, 20.777], [4.366, 7.595, 23.992], [1.78, 5.845, 22.905], [8.47, 9.351, 24.429], [7.606, 6.631, 15.229], [0.407, 5.852, 24.376], [7.033, 2.351, 22.907], [2.002, 10.29, 15.026], [1.964, 0.46, 18.795], [4.62, 9.664, 19.669], [3.183, 8.891, 16.996], [3.755, 7.305, 19.617], [6.445, 5.832, 20.66], [6.867, 9.329, 20.821], [8.947, 4.36, 19.617], [8.469, 2.35, 24.436], [5.656, 5.849, 24.369], [0.409, 2.347, 24.379], [2.897, 4.096, 22.62], [0.094, 8.922, 14.725], [6.127, 3.238, 14.446], [5.164, 8.059, 12.74], [9.833, 9.598, 19.898], [8.974, 2.543, 16.936], [1.784, 2.1, 14.041], [5.857, 6.529, 16.169], [2.993, 2.438, 17.952], [1.926, 5.833, 12.963], [8.624, 8.262, 15.861], [7.064, 7.429, 13.526], [0.064, 4.902, 15.98], [8.242, 3.062, 13.554], [9.808, 1.399, 14.635], [3.854, 6.631, 14.05], [8.389, 9.197, 18.01], [1.015, 2.344, 16.366], [1.186, 4.274, 18.515], [5.11, 4.407, 12.342], [1.318, 7.675, 18.704]]}, "run_times": ["melt and quench of 2 cells with the learned potential PET-MAD, 64 runs (164 atoms): 2,375 to 5,383 s each on 4 vCPUs (AMD EPYC, Intel Xeon).", "r²SCAN relaxation, 128 runs (164 atoms): 133 to 978 s each on 16 vCPUs (AMD EPYC, Intel Xeon).", "HSE06 single point, 4 runs (164 atoms): 462 to 799 s each on 16 vCPUs (AMD EPYC, Intel Xeon)."]}